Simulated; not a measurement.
{"formula": "NbBr4", "space_group": "C2/m", "property": "infrared spectrum", "method": {"name": "r²SCAN+rVV10, from the harmonic vibrations at Γ and the Born charges, with the response to a field in r²SCAN", "program": "dft", "known_error": "In our tests of r²SCAN on 200 measured infrared and Raman lines of 41 crystals, half of the frequencies were within 1.6% and nine in ten within 7%, soft ones worst, but no intensity was compared with a measurement."}, "notes": ["By symmetry, the optical modes are 8Ag + 7Bg, seen in Raman spectra alone; and 5Au + 7Bu, seen in infrared spectra alone.", "Only a few kinds of bond are examined in naming a mode's motion, so it may also stretch others.", "The lines are at their harmonic, transverse frequencies. Stability away from Γ wasn't calculated. Intensities are areas, averaged over directions and for a mole of the formula as it's written. A relative one has the largest as 100, and is null where symmetry forbids the line. Brackets give the direction of the field that is absorbed. Only the main shares of the kinetic energy are given."], "caution": "The crystal's structure or ground state is in some doubt; see the notes after the results.", "structure": {"cell": {"a": 12.381, "b": 7.158, "c": 8.668, "beta": 131.66}, "sites": [["Nb", "4g", 0, 0.2161, 0], ["Br", "4i", 0.2196, 0, 0.1794], ["Br", "4i", 0.3091, 0, 0.8431], ["Br", "8j", 0.0329, 0.2449, 0.3129]], "relaxed_in": "r²SCAN+rVV10", "starting_structure": "a measured one from the Crystallography Open Database"}, "values": {"infrared_active_lines": 12, "strongest_line_cm-1": 284, "its_intensity_km_per_mol": 221, "total_intensity_km_per_mol": 668, "highest_polar_longitudinal_frequency_cm-1": 323, "lines": [{"frequency_cm-1": 37, "symmetry": "Ag", "relative_intensity": null, "raman_active": true, "kinetic_energy": "Br 100%"}, {"frequency_cm-1": 45, "symmetry": "Bg", "relative_intensity": null, "raman_active": true, "kinetic_energy": "Br 100%"}, {"frequency_cm-1": 71, "symmetry": "Au (∥ b)", "relative_intensity": 21, "raman_active": false, "kinetic_energy": "Br 72%, Nb 28%"}, {"frequency_cm-1": 76, "symmetry": "Bg", "relative_intensity": null, "raman_active": true, "kinetic_energy": "Br 97%"}, {"frequency_cm-1": 77, "symmetry": "Bu (⊥ b)", "relative_intensity": 0, "raman_active": false, "kinetic_energy": "Br 100%"}, {"frequency_cm-1": 81, "symmetry": "Au (∥ b)", "relative_intensity": 0, "raman_active": false, "kinetic_energy": "Br 99%"}, {"frequency_cm-1": 87, "symmetry": "Bg", "relative_intensity": null, "raman_active": true, "kinetic_energy": "Br 68%, Nb 32%"}, {"frequency_cm-1": 88, "symmetry": "Ag", "relative_intensity": null, "raman_active": true, "kinetic_energy": "Br 100%"}, {"frequency_cm-1": 93, "symmetry": "Bu (⊥ b)", "relative_intensity": 2, "raman_active": false, "kinetic_energy": "Br 85%, Nb 15%"}, {"frequency_cm-1": 105, "symmetry": "Ag", "relative_intensity": null, "raman_active": true, "kinetic_energy": "Br 100%"}, {"frequency_cm-1": 105, "symmetry": "Bg", "relative_intensity": null, "raman_active": true, "kinetic_energy": "Br 61%, Nb 39%"}, {"frequency_cm-1": 120, "symmetry": "Bu (⊥ b)", "relative_intensity": 0, "raman_active": false, "kinetic_energy": "Br 89%"}, {"frequency_cm-1": 128, "symmetry": "Ag", "relative_intensity": null, "raman_active": true, "kinetic_energy": "Br 100%"}, {"frequency_cm-1": 137, "symmetry": "Bu (⊥ b)", "relative_intensity": 0, "raman_active": false, "kinetic_energy": "Br 97%"}, {"frequency_cm-1": 147, "symmetry": "Bg", "relative_intensity": null, "raman_active": true, "kinetic_energy": "Br 99%"}, {"frequency_cm-1": 151, "symmetry": "Ag", "relative_intensity": null, "raman_active": true, "kinetic_energy": "Br 93%"}, {"frequency_cm-1": 152, "symmetry": "Bu (⊥ b)", "relative_intensity": 2, "raman_active": false, "kinetic_energy": "Br 95%", "motion": "stretches Nb–Br"}, {"frequency_cm-1": 154, "symmetry": "Au (∥ b)", "relative_intensity": 22, "raman_active": false, "kinetic_energy": "Br 96%", "motion": "stretches Nb–Br"}, {"frequency_cm-1": 171, "symmetry": "Ag", "relative_intensity": null, "raman_active": true, "kinetic_energy": "Br 77%, Nb 23%"}, {"frequency_cm-1": 183, "symmetry": "Au (∥ b)", "relative_intensity": 54, "raman_active": false, "kinetic_energy": "Br 59%, Nb 41%", "motion": "stretches Nb–Br"}, {"frequency_cm-1": 209, "symmetry": "Bg", "relative_intensity": null, "raman_active": true, "kinetic_energy": "Nb 59%, Br 41%", "motion": "stretches Nb–Br"}, {"frequency_cm-1": 213, "symmetry": "Au (∥ b)", "relative_intensity": 21, "raman_active": false, "kinetic_energy": "Br 96%", "motion": "stretches Nb–Br"}, {"frequency_cm-1": 222, "symmetry": "Ag", "relative_intensity": null, "raman_active": true, "kinetic_energy": "Br 100%", "motion": "stretches Nb–Br"}, {"frequency_cm-1": 244, "symmetry": "Ag", "relative_intensity": null, "raman_active": true, "kinetic_energy": "Nb 69%, Br 31%", "motion": "stretches Nb–Br"}, {"frequency_cm-1": 268, "symmetry": "Bg", "relative_intensity": null, "raman_active": true, "kinetic_energy": "Nb 66%, Br 34%", "motion": "stretches Nb–Br"}, {"frequency_cm-1": 284, "symmetry": "Bu (⊥ b)", "relative_intensity": 100, "raman_active": false, "kinetic_energy": "Nb 61%, Br 39%", "motion": "stretches Nb–Br"}, {"frequency_cm-1": 287, "symmetry": "Bu (⊥ b)", "relative_intensity": 79, "raman_active": false, "kinetic_energy": "Nb 59%, Br 41%", "motion": "stretches Nb–Br"}]}, "ground_state": {"method": "r²SCAN+rVV10", "program": "dft", "energy_above_hull_meV_per_atom": 0, "magnetic_order": "none"}, "notes_on_the_results": {"notes": ["The Born charges, as means over directions and each element's atoms, are 3.67 for Nb and −0.92 for Br. A line's dipole needn't follow from the mean Born charges, since their principal values run from 2.25 to 4.60 for Nb and from −2.28 to −0.02 for Br.", "The remaining notes are on the crystal's structure and ground state.", "At its size, the gap in r²SCAN+rVV10 is typically 20 to 40% too narrow, by our tests, and can be under half the real one."]}, "run_times": {"this_property": ["r²SCAN+rVV10 finite-difference Γ-point phonons with their ground state (10 atoms, 96 k-points): 85 s on 16 vCPUs (Intel Xeon).", "r²SCAN DFPT permittivity and Born charges with their ground state (10 atoms, 96 k-points, further k-points of its own for the field's response): 22 s on 16 vCPUs (AMD EPYC).", "Together these used 29 vCPU-minutes."]}}